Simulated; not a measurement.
{"formula": "Ni3PtO2(BO3)2", "space_group": "C2/m", "property": "electric field gradients and quadrupole couplings", "method": {"name": "r²SCAN+U (U = 2.4 eV on Ni)", "program": "our DFT code", "known_error": "In our tests on 74 crystals, none a known magnet or with a U, 83 quadrupole couplings lay typically 10% from the measured ones, but small ones can be far off, and in four salts with nearly degenerate d orbitals Fe's Mössbauer splittings were mostly 1.6 to 3 times too large."}, "notes": ["The gradients are for atoms at rest. Vzz is the tensor's principal value of largest size. A coupling is the size of eQVzz/h, for the isotope's tabulated quadrupole moment Q (Stone, IAEA, INDC(NDS)-0833, 2021). A site's number counts its element's sites in the structure's order.", "Spin–orbit coupling is left out, which can move the gradients at and beside Pt. In our tests it moved some heavy elements' by next to nothing, and Bi's in Bi₂Se₃ by over half.", "The gradients are those of the magnetic state, whose order, uneven filling of the orbitals or slight distortion can give a site a gradient or an asymmetry that the structure's symmetry forbids. Where it makes a site's atoms differ, the largest is given. An NQR line leaves out the hyperfine field of that order, which would split it.", "The remaining notes are on the crystal's structure and ground state.", "In our tests on oxides of divalent Mn or Ni, the gap in r²SCAN with a U was mostly too narrow, by up to 1.8 eV.", "r²SCAN+U can choose the wrong magnetic order, or give one to a crystal that really has none."], "caution": "Some of these results are doubtful; see the notes after them.", "structure": {"cell": {"a": 16.596, "b": 3.111, "c": 5.221, "beta": 90.97}, "sites": [["Ni", "2a", 0, 0, 0], ["Ni", "4i", 0.1834, 0, 0.344], ["Pt", "2d", 0, 0.5, 0.5], ["B", "4i", 0.3488, 0, 0.1494], ["O", "4i", 0.0589, 0, 0.3418], ["O", "4i", 0.3074, 0, 0.373], ["O", "4i", 0.3203, 0, 0.9087], ["O", "4i", 0.4359, 0, 0.1693]], "relaxed_in": "r²SCAN+U (U = 2.4 eV on Ni)", "starting_structure": "a guess, made by putting other elements into another crystal's structure, and relaxing or resizing it with learned potentials"}, "values": {"sites": {"Ni1": {"Vzz_1e21_V_per_m2": -4.53, "asymmetry": 0.02, "isotope": "61Ni", "quadrupole_coupling_size_MHz": 17.7, "highest_NQR_line_MHz": 8.87}, "Ni2": {"Vzz_1e21_V_per_m2": -1.38, "asymmetry": 0.25, "isotope": "61Ni", "quadrupole_coupling_size_MHz": 5.42, "highest_NQR_line_MHz": 2.74}, "Pt": {"Vzz_1e21_V_per_m2": null}, "B": {"Vzz_1e21_V_per_m2": 2.71, "asymmetry": 0.64, "Vzz_axis": "along b", "isotope": "11B", "quadrupole_coupling_size_MHz": 2.66, "highest_NQR_line_MHz": 1.42}, "O1": {"Vzz_1e21_V_per_m2": -9.03, "asymmetry": 0.6, "isotope": "17O", "quadrupole_coupling_size_MHz": 5.59, "highest_NQR_line_MHz": 1.58}, "O2": {"Vzz_1e21_V_per_m2": -5.16, "asymmetry": 0.93, "isotope": "17O", "quadrupole_coupling_size_MHz": 3.19, "highest_NQR_line_MHz": 0.854}, "O3": {"Vzz_1e21_V_per_m2": -9.83, "asymmetry": 0.26, "isotope": "17O", "quadrupole_coupling_size_MHz": 6.08, "highest_NQR_line_MHz": 1.8}, "O4": {"Vzz_1e21_V_per_m2": 7.73, "asymmetry": 0.25, "isotope": "17O", "quadrupole_coupling_size_MHz": 4.78, "highest_NQR_line_MHz": 1.42}}}, "ground_state": {"method": "r²SCAN+U", "program": "our DFT code", "energy_above_hull_meV_per_atom": 0, "magnetic_order": "antiferromagnetic"}, "notes_on_the_results": {"notes": ["In 10²¹ V/m², Vzz comes out as +6.76 (asymmetry 0.35) at Pt. That isn't given as a value, since it's what is left of large parts that cancel, on which our codes have disagreed.", "By Löwdin's projections, B's p orbital along the axis of Vzz holds 0.53 electrons, and the two across it 0.64 each on average. These counts move charge from anions to cations, so they compare only between sites with like neighbours, and to about 0.03 electron. In our tests an imbalance of under 0.2 electron followed the gradient poorly.", "The gradient at Ni1 and Ni2 is less sure than the known error says. In our repeats of gradients over 0.3 × 10²¹ V/m² that passed our other checks, our DFT code's and VASP's sizes differed by over a quarter at 17 of 48 sites of Ni and 12 of 44 of Ir, against 4% of all others.", "Where the asymmetry is near 1, Vzz's sign and axis say little."]}, "run_times": {"this_property": ["Our DFT code, r²SCAN+U single point with electric field gradients (28 atoms, 144 k-points, spin-polarised): 55 s on 16 vCPUs (AMD EPYC).", "Our DFT code, r²SCAN+U single point (28 atoms, 144 k-points, spin-polarised): 58 s on 16 vCPUs (AMD EPYC).", "Together these used 30 vCPU-minutes."]}}